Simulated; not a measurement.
{"formula": "BaSbO(BO3)", "space_group": "Pnma", "property": "point defect", "of": {"defect": "La on Ba's site"}, "method": {"name": "r²SCAN supercell at one k-point, searched from several starting structures in PBEsol, relaxed in VASP, given its energies by single points in our DFT code, corrected for its size, and set against HSE06's band edges", "program": "VASP 6.6.1 for the supercells' structures, with our DFT code for their energies, our DFT code for the band edges and the permittivity, and pydefect 0.10.1 for the correction", "known_error": "Twenty donors' levels were 0.15 eV from measured ones on average, but the seven deeper than 0.1 eV were 0.4 off and the worst 1.4; formation energies were 0.5 eV off for Schottky and Frenkel pairs, nearly all in halides, and a like calculation of neutral oxygen vacancies was 0.8 eV off. All those tests but the oxygen vacancies' had VASP's energies for the supercells, and not our DFT code's. The cells weren't relaxed again in our DFT code, which would usually change the energies only slightly. A capture's relaxation and emission peak are more sensitive to that."}, "notes": ["This La has its usual valence at a charge of +1, so at −1 the last electrons may be trapped on the host's atoms beside it. Only the nearest neighbours are listed, so longer bonds may be left out. HSE06 often makes so wide a gap too narrow, by a few tenths of an eV or, in the widest, by over 2 eV, so levels may lie further from one edge or both than is given, and one just inside the true gap may be missed. The edges' error also passes into the formation energies of charged states, and of those with a shallow or localised carrier.", "The remaining notes are on the crystal's structure and ground state.", "The gap in r²SCAN is typically 20 to 30% too narrow, by our tests."], "caution": "Some of these results are doubtful; see the notes after them.", "values": {"host_band_gap_eV": 4.83, "stable_charges": [1, -1], "transition_levels": [{"charges": "+1/-1", "above_valence_band_eV": 3.65, "below_conduction_band_eV": 1.19}], "formation_energy_with_fermi_level_at_valence_band_top_eV": {"+1": -1.87, "0": 1.96, "-1": 5.42}, "formation_energy_with_fermi_level_in_mid_gap_eV": 0.54, "growth_for_these_energies": {"favours_the_defect": "most", "chemical_potentials_from_elements_at_0_K_eV": {"La": -6.49, "Ba": -4.62}, "in_equilibrium_with": ["elemental Sb", "solid Sb₂O₃ from the Materials Project", "solid LaBO₃ from the Materials Project"]}, "capture_of_a_carrier": {"charge_before": -1, "captures": "hole", "zero_phonon_line_eV": 3.47, "relaxation_energy_eV": 0.95, "mean_phonon_energy_meV": 49, "huang_rhys_factor": 19.5, "classical_barrier_to_nonradiative_capture_eV": 1.65, "emission_peak_if_radiative_eV": 2.51, "emission_width_at_300_K_eV": 0.59}}, "structure": {"cell": {"a": 8.662, "b": 5.076, "c": 9.824}, "sites": [["Ba", "4c", 0.0063, 0.25, 0.1883], ["Sb", "4c", 0.1964, 0.25, 0.5523], ["B", "4c", 0.298, 0.25, 0.9511], ["O", "4c", 0.3036, 0.25, 0.0908], ["O", "4c", 0.4132, 0.25, 0.5802], ["O", "8d", 0.2061, 0.5101, 0.3856]], "relaxed_in": "r²SCAN", "starting_structure": "a guess, made by putting other elements into another crystal's structure, and relaxing or resizing it with learned potentials"}, "ground_state": {"method": "r²SCAN", "program": "our DFT code", "energy_above_hull_meV_per_atom": 0, "magnetic_order": "none"}, "notes_on_the_results": {"notes": ["Charges from +1 to −1 were calculated, in a supercell of 56 atoms whose images lie 10.0 Å apart. There, at one mean-value k-point, away from Γ, VASP relaxed twelve defect structures with PBEsol, and then, with r²SCAN, the best at each charge that the defect held. A relaxation stops, often at its first step in the second functional, once it is predicted to gain under 4 meV more in the first or 8 meV in the second, and that gain is counted. One that runs out of steps may have up to 50 meV left. The size correction (after Kumagai and Oba) uses a static permittivity of 7 to over 200 by axis.", "Aligned by the mean electrostatic potential, HSE06's valence-band top lies 0.50 eV below r²SCAN's, and its conduction-band bottom 0.27 eV above r²SCAN's, whose gap is 4.06 eV with the supercell's settings. These values leave out spin–orbit coupling, which narrows the ground state's gap by 0.02 eV. Unless it is said below, a deep level stays put while those edges move, so its depth changes by that edge's shift.", "The formation energies and levels are from single points in our DFT code with r²SCAN, at the same k-point, on the structures that VASP relaxed: the perfect cell's and the defect's at charges of +1, 0 and −1. The elements' energies are our DFT code's too, as the chemical potentials are. The structures, the spins, the orbitals that decide which states count and the relaxation that follows a capture are VASP's. So are r²SCAN's own gap and band edges above, and the energy by which the perfect crystal traps a carrier, which therefore compares only roughly with the energies here.", "The level (+1/−1) takes more than one electron at once (negative U), and there the charge 0 lies 0.18 eV higher.", "At a charge of +1, it has 9 O at 2.50 to 2.93 Å, where Ba had 9 O at 2.75 to 3.00 Å. At a charge of −1, it has 9 O at 2.31 to 3.11 Å, where Ba had 9 O at 2.75 to 3.00 Å, and lies 0.3 Å off the site, and 2 O atoms have moved 0.9 Å off their sites.", "At a charge of −1 the defect can capture a hole from the valence-band top, which frees 3.47 eV. The atoms then move, by 3.8 amu^½ Å in mass-weighted distance, and give 0.95 eV to phonons, so the emission peaks at 2.51 eV. Of that relaxation, 0.47 eV is the correction for the cell's size, mostly for the ions' polarisation beyond it. The motion and its forces are only those within the cell. By the forces that set off that motion, the phonons' mean energy is 49 meV, and so the Huang–Rhys factor is 19. That makes the band 0.51 eV wide at half its height in the cold, and 0.59 eV at 300 K. The two states' parabolas cross 1.7 eV up, which is the classical barrier to capture without light. Any error in HSE06's gap passes into these energies. This capture is at the level (0/−1), 3.47 eV above the valence-band top and 1.37 eV below the conduction-band bottom. That isn't among the levels above, since the state at a charge of 0 misses being stable by 0.18 eV where it comes nearest. In that state, with one unpaired electron and 63% of the atoms' spin on one Sb, it has 9 O at 2.42 to 3.04 Å, where Ba had 9 O at 2.75 to 3.00 Å, and lies 0.3 Å off the site, and 2 O atoms have moved 0.7 Å off their sites. Stiff modes rule the phonons' mean energy, so the Huang–Rhys factor is a lower bound. The hole is taken from its band's edge, though by this method it first traps itself in this crystal, by 1.02 eV, which would lower the zero-phonon line by as much. In our tests in GaN, this method's emission peaks were 0.15 to 0.9 eV too low.", "At a charge of −1 at least one starting structure didn't settle, or rearranged the whole cell, and is left out. Where La has a partly filled d or f shell, its levels are less sure, since r²SCAN misplaces such a shell.", "O₂ is taken as no richer than at 1000 K and 1 bar, and all else is at 0 K. With the Fermi level less than 1.87 eV above the valence-band top its energy is below zero, so it would form until it had pushed the Fermi level back."]}, "run_times": {"this_property": ["Our DFT code, r²SCAN single point (28 atoms, 24 k-points): 21 s on 4 vCPUs (Intel Xeon).", "Our DFT code, HSE06 single point with band energies (28 atoms, 18 k-points, bands at 3 k-points): 99 s on 16 vCPUs (Intel Xeon).", "Our DFT code, r²SCAN single point with band energies (28 atoms, 54 k-points, bands at 4 k-points): 33 s on 4 vCPUs (Intel Xeon).", "Our DFT code, r²SCAN DFPT Γ-point phonons, permittivity and Born charges with their ground state (28 atoms, 24 k-points, further k-points of its own for the field's response): 96 s on 16 vCPUs (Intel Xeon).", "pydefect, finite-size charge corrections, 12 runs: 2 to 5 s each on 4 vCPUs, summing to 40 s.", "Our DFT code, r²SCAN single point, 4 runs (56 atoms, 1 k-point): from 28 s (charged cell) to 60 s (spin-polarised) on 4 vCPUs (Intel Xeon), summing to 2.7 min.", "Its runs, timed or not, include those on the perfect crystal, and any on an element, but not those behind its hull of competing phases."]}}